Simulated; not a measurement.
{"formula": "Bi2I4O13", "space_group": "P2_12_12_1", "property": "relaxed structure and ground state", "method": {"name": "r²SCAN+D3", "program": "dft", "in_general": "The crystal is relaxed with density functional theory in a plane-wave PAW code, using r²SCAN+D3, with spin. That is r²SCAN, a meta-GGA functional, with the D3(BJ) correction for dispersion forces. DFT starts from a learned potential's guess (PET-MAD or PET-OMat) where that lies near the starting structure, and from the starting structure too where the guess goes far. A few collinear magnetic orders are tried wherever a moment survives, and the relaxation keeps the starting symmetry unless such an order lowers it. All this is at 0 K, for perfectly ordered crystals, without zero-point energy, spin–orbit coupling or a Hubbard U. D3 adds an attraction between pairs of atoms, whose strength goes by their elements and their numbers of neighbours. It is used with Becke–Johnson damping and without its three-body term. D4 has one, but its pair terms differ too, since they depend on charges and have other fitted numbers. In the binding between layers, chains or molecules, that difference outweighed the triples in about half of 38 crystals that we compared. For some elements the pairs' strength can change abruptly with the number of neighbours, which put steps of up to 75 meV per atom in the energies of their measured crystals as we scaled the cells. Such steps turned up with Cr, Mn, Fe, Co, Ni, Ge, Mo, Tc, Ru, Pd, In, Sn, W, Re, Tl and Pb, though seldom with some of them.", "caveats": ["Spin–orbit coupling, which is left out, may narrow this gap. In our tests on 266 insulators with bismuth, pooled over methods from PBE and r²SCAN to hybrids and G₀W₀, it took 0.45 eV off the gap in the median, and up to 1.7."]}, "structure": {"cell": {"a": 5.688, "b": 12.338, "c": 16.847}, "sites": [["Bi", "4a", 0.2167, 0.1546, 0.1748], ["Bi", "4a", 0.2321, 0.5121, 0.2021], ["I", "4a", 0.0629, 0.1416, 0.9698], ["I", "4a", 0.1208, 0.5478, 0.9284], ["I", "4a", 0.1876, 0.8281, 0.2358], ["I", "4a", 0.2356, 0.8329, 0.9122], ["O", "4a", 0.0251, 0.0694, 0.3988], ["O", "4a", 0.0352, 0.5073, 0.5586], ["O", "4a", 0.0417, 0.632, 0.4255], ["O", "4a", 0.0658, 0.1659, 0.5572], ["O", "4a", 0.0818, 0.5356, 0.8209], ["O", "4a", 0.0905, 0.942, 0.5501], ["O", "4a", 0.0861, 0.3307, 0.2031], ["O", "4a", 0.0889, 0.8448, 0.8156], ["O", "4a", 0.0983, 0.2902, 0.3927], ["O", "4a", 0.0962, 0.9833, 0.2246], ["O", "4a", 0.0999, 0.1549, 0.8143], ["O", "4a", 0.1324, 0.6669, 0.2624], ["O", "4a", 0.197, 0.7159, 0.5602]], "relaxed_in": "r²SCAN+D3", "starting_structure": "a measured one from the Crystallography Open Database", "before_relaxation": {"space_group": "P2_12_12_1", "cell": {"a": 5.683, "b": 12.394, "c": 16.849}, "sites": [["Bi", "4a", 0.216, 0.1559, 0.175], ["Bi", "4a", 0.2277, 0.5123, 0.2027], ["I", "4a", 0.0604, 0.1405, 0.97], ["I", "4a", 0.1202, 0.547, 0.9276], ["I", "4a", 0.1887, 0.8279, 0.2353], ["I", "4a", 0.236, 0.8325, 0.9115], ["O", "4a", 0.0286, 0.0683, 0.3987], ["O", "4a", 0.0369, 0.5066, 0.5579], ["O", "4a", 0.0416, 0.632, 0.4238], ["O", "4a", 0.0634, 0.1642, 0.5576], ["O", "4a", 0.0818, 0.537, 0.8196], ["O", "4a", 0.0861, 0.9418, 0.5498], ["O", "4a", 0.0867, 0.3312, 0.2025], ["O", "4a", 0.0867, 0.8439, 0.8164], ["O", "4a", 0.0963, 0.2881, 0.3918], ["O", "4a", 0.0968, 0.9816, 0.2249], ["O", "4a", 0.1012, 0.1552, 0.8149], ["O", "4a", 0.1296, 0.6646, 0.2623], ["O", "4a", 0.1964, 0.7158, 0.5593]]}}, "values": {"volume_Å3_per_atom": 15.56, "density_g_per_cm3": 6.37, "formation_energy_eV_per_atom": -0.65, "band_gap_eV": 3.52, "least_direct_gap_eV": 3.52, "magnetic_order": "none"}, "measured": ["Measured at 163 K: a = 5.683 Å, b = 12.394 Å and c = 16.849 Å (Cao et al., Inorganic Chemistry, 2011; COD 4327180). The relaxed volume is 0.4% smaller. In the measured cell, the relaxed fractional coordinates put every atom within 0.04 Å of its measured place."], "notes_on_the_results": {"notes": ["Relaxed Bi₂I₄O₁₃: space group P2_12_12_1, 76 atoms in the primitive cell, 15.56 Å³ per atom, 6.37 g/cm³", "Neighbours: Bi1 has 7 O at 2.26 to 2.65 Å [2 more O at 3.13 to 3.21 Å]. Bi2 has 8 O (5 at 2.24 to 2.39 and 3 at 2.71 to 2.95 Å). I1, I2 and I4 have 3 O at 1.81 to 1.86 Å [IO₃ trigonal pyramid]. I3 has 4 O at 1.80 to 2.06 Å. O1, O3 and O5 have 1 I at 1.83 to 1.86 Å and 1 Bi at 2.26 to 2.35 Å (I–O–Bi 120 to 144°). O2, O6 and O11 have 1 I at 1.80 to 1.81 Å and 1 Bi at 2.65 to 2.95 Å (I–O–Bi 116 to 119°). O4 and O9 have 1 I at 1.82 Å. O7, O10 and O12 have 1 I at 1.87 to 2.06 Å and 2 Bi at 2.24 to 2.39 Å. O8 has 1 I at 1.84 Å and 2 Bi at 2.62 and 2.71 Å. O13 has 1 I at 1.81 Å and 1 Bi at 2.55 Å (I–O–Bi 133°). The shortest Bi–Bi distance is 3.73 Å.", "Formation energy: −0.650 eV per atom, from rhombohedral Bi (space group R-3m), solid I₂ (space group Cmce) and O₂ molecules.", "Magnetism: no moments survive from a start with parallel spins.", "Band gap (r²SCAN+D3): 3.52 eV, direct, at Γ. Spin–orbit coupling, which is left out, may narrow this gap. In our tests on 266 insulators with bismuth, pooled over methods from PBE and r²SCAN to hybrids and G₀W₀, it took 0.45 eV off the gap in the median, and up to 1.7."]}, "run_times": {"this_calculation": ["The learned potential PET-MAD, first guess at the structure, which DFT may not use (76 atoms): 23 s on 4 vCPUs (AMD EPYC).", "r²SCAN+D3 single point, 2 runs (76 atoms): 56 s (40 k-points) and 67 s (8 k-points, spin-polarised) on 16 vCPUs.", "r²SCAN+D3 relaxation (76 atoms, 8 k-points, 11 steps): 1.8 min on 16 vCPUs (Intel Xeon).", "r²SCAN+D3 single point with band energies, 2 runs (76 atoms, 8 k-points): 44 s (bands at 10 k-points) and 1.8 min (bands at 26 k-points) on 16 vCPUs (AMD EPYC).", "s-dftd3, D3 dispersion energies at several volumes (76 atoms): 1 s on 4 vCPUs (AMD EPYC).", "Together these used 1.7 vCPU-hours."]}}